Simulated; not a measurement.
{"defect": "a vacancy of O", "place": "9.7 Å from the electrode's outer plane at interface 1, in the monoclinic ZrO₂", "stack": "monoclinic ZrO₂(010) between TiN(001) electrodes with 5.5 more O per nm²", "series": ["A vacancy of O (4-fold in the interior), in a stack of monoclinic ZrO₂(010) between TiN(001) electrodes with 5.5 more O per nm², by its depth"], "model": "The clean cell has 300 atoms and an area of 108 Å², with sides of 10.7 and 10.8 Å. It repeats the electrode and the oxide with no vacuum, so it's a shorted capacitor with two interfaces, whose outer planes of metal are 22.0 Å apart. The electrode is 5 atomic planes of rock-salt TiN(001). It's strained by +3.3% and −2.3% in the plane, to fit the oxide, which has r²SCAN's lattice. The oxide has 6 O atoms beyond its formula for each interface. From interface 1 to 2, its planes of 8 cations have 14, 16, 16, 16, 16, 16, 16 and 14 O atoms before, between and after them. The learned potential PET-MAD annealed its faces from 2200 K, with springs that kept the electrode whole and the layers from mixing. r²SCAN took the lowest of 3 such stacks, tried 14 local disturbances on it (none of the last round lowered it by over 0.06 eV), and relaxed its atoms and period. It is one model, and a real interface has many structures.", "method": "Plane-wave PAW DFT, with waves that fade out about a cutoff of 510 eV and end at 561, a shifted 2×2×1 k-mesh and 0.2 eV of Gaussian smearing, extrapolated to none. The meta-GGA r²SCAN and the screened hybrid HSE06 each relaxed all the atoms, and the meta-GGA LAK is a single point on r²SCAN's structures. Each functional's last run had a search for lower electronic states, and a free spin unless a note says otherwise. A hybrid gives the oxide the widest gap of these, and is the least suited to the metal. The learned potential PET-MAD relaxed 11 starts at this site. r²SCAN relaxed 2 of the resulting forms and the unrelaxed site, and then the lowest with its ions moved as for a higher and a lower charge. HSE06 began from r²SCAN's lowest, from any near rival of another charge, from the unrelaxed site, and with those moves if a level lay near the Fermi level. Before r²SCAN's lowest form was chosen, another learned potential relaxed 64 distortions of the best so far, which gave no new form to try. The lattice is the clean stack's. Every formation energy includes r²SCAN's step to a 4×4×1 mesh, which is +0.06 eV. The oxide's band edges are its bulk's in the same functional, lined up by the potential at its inner atoms. The cell is neutral, so any charge on the defect comes from the electrodes, whose Fermi level sets it. Every value is for this cell's 9.2 × 10¹³ defects per cm², with no correction to a lone defect. Inside the oxide that density favours smaller charges, lowers a positive defect's levels and raises a negative one's. No value has vibrations or temperature.", "known_errors": "Against 10 measured barriers for electrons, in stacks with stoichiometric interfaces, HSE06 was 1.34 eV off on average (42% of their size), mostly too low. That failed our check, as it did no better between like cases than predicting no change. Against 8 measured barriers for electrons, in stacks with oxidised interfaces, HSE06 was 0.80 eV off on average (25% of their size), mostly too low. That failed our check, as it did no better between like cases than predicting no change. A defect's shift of the barrier had the measured sign in 9 of 9 cases in HSE06, as a median over sites, though 7 of those medians were under 0.1 eV. No formation energy or size of a shift was checked. Where this model's barriers differ from a real gate's, a defect inside the oxide can take another charge there, and its energy differs by about its charge times that. In r²SCAN, doubling the cell's area (at one k-point) lowered the formation energies of charged defects inside the oxide by 0.07 to 0.21 eV in HfO₂ (four cases, averaging 3.5% of their mean size) and by 0.4 to 0.5 eV in SiO₂ (three, 23%). It moved two in amorphous Al₂O₃ by −0.1 and +0.7 eV, the second of which had rebuilt the small cell's glass, and two at an interface by up to 0.06 eV. A harder search, from other random starts, agreed within 0.02 eV in 22 of 23 sampled cases, and lowered one O vacancy in a glass by 1.4 eV (23%). Both used only PET-MAD. Further starts from another learned potential lowered 5 of 50 cases by over 0.1 eV, by a median of 0.4 eV (19%) and up to 4.8, and the method says whether this case had those. No search annealed, so a lower form can still be missed, above all in a glass.", "notes": ["In HSE06 charge 0 is only 0.06 eV higher."], "conventions": "A formation energy exchanges atoms with O₂ molecules. Edges and peaks count from the Fermi level, and the near atoms' places from the defect, with z rising through the oxide from interface 1 to 2. The barrier runs from the Fermi level to the oxide's conduction edge, and HSE06's is for its own relaxed stack. The bands' shift fades towards a far electrode because the two are shorted. A peak is one in the density of Kohn–Sham states on the oxide's atoms near the defect, between −5 and +2.8 eV, and isn't a charge transition level. An orbital of both spins that lay wholly on those atoms would count as two states. The defect's charge state counts from the clean site, and is inferred from the count of electrons, the spin and the electrode's gain of Bader electrons, where those agree. Other charge states are given if they were found within 0.7 eV in r²SCAN, or 0.35 in HSE06. The electrode's gain is a tenth to four fifths of the charge, since the oxide's polarisation offsets part of it, and its outer layer can take part. The energy of moving this site's O atom elsewhere is the vacancy's formation energy plus that of the O in its new place, in a separate cell with r²SCAN's structure, so the two don't interact. A negative scavenging energy means that the electrode's interior would take it. An O that is added at the interface often takes another's site and pushes that one along it or into the oxide, so its energy depends on this model's structure.", "the_site_in_the_clean_stack_in_r²SCAN": [{"atom": "O194", "bonds_angstrom": ["Zr 2.15", "Zr 2.17", "Zr 2.24", "Zr 2.27"], "bader_charge": -1.37}], "formation_energy_eV": {"HSE06": 6.24, "LAK": 6.35, "r²SCAN": 6.38}, "inferred_charge_state": {"HSE06": "+1", "LAK": "+1", "r²SCAN": "+1"}, "other_charge_states_found_eV_higher": {"HSE06": {"+2": 0.25, "0": 0.06}, "LAK": {"+2": 0.37}, "r²SCAN": {"+2": 0.28}}, "scavenging_energies_eV": {"on an inner site of the electrode's N, which is pushed towards the interface or into it": {"HSE06": 5.32, "LAK": 5.66, "r²SCAN": 5.52}, "in a vacancy of N that the electrode already has": {"HSE06": 1.79, "LAK": 1.62, "r²SCAN": 1.53}}, "moving_its_O_to_the_nearer_interface_eV": {"HSE06": 4.3, "LAK": 4.49, "r²SCAN": 4.45}, "electron_barrier_of_the_clean_interface_eV": {"HSE06": 1.65, "LAK": 1.42, "r²SCAN": 1.39}, "agreement_of_the_functionals": {"formation_energy": "the same sign in all, with a spread of 0.14 eV, or 2% of its mean size"}, "relaxed_structure": {"HSE06": {"bonds_angstrom": {"Zr206": {"O221": 2.03, "O198": 2.05, "O210": 2.07, "O220": 2.14, "O216": 2.2, "O190": 2.27}, "Zr184": {"O176": 2.03, "O200": 2.04, "O188": 2.12, "O172": 2.14, "O190": 2.23, "O168": 2.26}, "Zr177": {"O161": 1.97, "O185": 2.06, "O168": 2.13, "O173": 2.14, "O189": 2.14, "O171": 2.25}, "Zr203": {"O211": 2.02, "O188": 2.03, "O216": 2.11, "O199": 2.13, "O189": 2.13, "O219": 2.26}}, "distances_across_the_vacancy_angstrom": {"Zr184–Zr203": {"now": 3.6, "clean": 3.45}, "Zr177–Zr203": {"now": 3.61, "clean": 3.45}, "Zr206–Zr184": {"now": 3.62, "clean": 3.48}, "Zr184–Zr177": {"now": 3.64, "clean": 3.5}, "Zr206–Zr203": {"now": 3.76, "clean": 3.58}, "Zr206–Zr177": {"now": 4.21, "clean": 4.02}}, "largest_move_of_a_host_atom_angstrom": {"within 5 Å": 0.17, "beyond": 0.05}, "near_atoms_angstrom": {"Zr206": [1.34, 0.95, 1.55], "Zr184": [1.29, -1.44, -1.18], "Zr177": [-1.45, 0.93, -1.6], "Zr203": [-1.5, -1.47, 1.1], "O216": [-0.17, -0.43, 2.37], "O188": [-0.46, -2.35, -0.4], "O189": [-2.57, -0.03, -0.05], "O190": [2.61, -0.01, -0.08], "O168": [-0.17, -0.44, -2.6], "O185": [-1.3, 2.56, -0.35], "O198": [1.34, 2.6, 0.33], "O173": [0.24, 2.02, -2.33], "O200": [2.19, -2.49, 0.31], "O221": [0.33, 1.97, 2.97], "O220": [2.51, -0.49, 2.62], "O172": [2.5, -0.49, -2.66], "O209": [-2.35, 1.97, 2.22], "O219": [-2.84, -0.5, 2.64], "O171": [-2.87, -0.5, -2.61], "O176": [1.13, -3.09, -2.35], "O199": [-3.19, -2.5, 0.34], "O211": [-1.54, -3.15, 2.22], "O210": [3.0, 1.98, 2.22], "O161": [-2.45, 1.99, -2.93]}}, "r²SCAN": {"bonds_angstrom": {"Zr206": {"O221": 2.03, "O198": 2.05, "O210": 2.08, "O220": 2.15, "O216": 2.2, "O190": 2.26}, "Zr184": {"O200": 2.04, "O176": 2.04, "O188": 2.12, "O172": 2.14, "O190": 2.23, "O168": 2.25}, "Zr177": {"O161": 1.97, "O185": 2.06, "O168": 2.13, "O189": 2.14, "O173": 2.15, "O171": 2.26}, "Zr203": {"O211": 2.02, "O188": 2.03, "O216": 2.11, "O199": 2.14, "O189": 2.14, "O219": 2.26}}, "distances_across_the_vacancy_angstrom": {"Zr177–Zr203": {"now": 3.6, "clean": 3.44}, "Zr184–Zr203": {"now": 3.59, "clean": 3.45}, "Zr206–Zr184": {"now": 3.61, "clean": 3.48}, "Zr184–Zr177": {"now": 3.63, "clean": 3.49}, "Zr206–Zr203": {"now": 3.74, "clean": 3.57}, "Zr206–Zr177": {"now": 4.18, "clean": 4.02}}, "largest_move_of_a_host_atom_angstrom": {"within 5 Å": 0.17, "beyond": 0.05}}}, "other_minima_without_the_electronic_search": {"HSE06": [{"eV_higher": 0.06}, {"eV_higher": 0.25}], "r²SCAN": [{"eV_higher": 0.16}, {"eV_higher": 0.28}]}, "electrons": {"HSE06": {"oxide_edges_nearest_the_defect_in_the_clean_stack_eV": {"valence": -3.53, "conduction": 1.68}, "those_edges_as_the_layer_of_defects_shifts_them_eV": {"valence": -3.82, "conduction": 1.39}, "peaks_that_it_adds_in_that_gap": [{"eV": -1.15, "state": "filled", "states_on_the_near_atoms": 0.9, "mostly_on": ["Zr184", "Zr206", "Zr177"]}, {"eV": 0.74, "state": "empty", "states_on_the_near_atoms": 0.9, "mostly_on": ["Zr184", "Zr206", "Zr203", "Zr177"]}], "bader_electrons_gained_by_the_electrode": 0.38, "bader_charges": {"Zr206": 2.58, "Zr184": 2.39, "Zr177": 2.63, "Zr203": 2.66}, "their_changes_from_the_clean_stack": {"Zr206": -0.16, "Zr184": -0.34, "Zr177": -0.1, "Zr203": -0.07}, "spin_on_the_near_atoms_muB": 0.89, "shift_of_the_oxide's_bands_eV_by_distance_from_that_interface": {"4 Å": -0.13, "7 Å": -0.25, "12 Å": -0.26, "15 Å": -0.18, "18 Å": -0.08}}, "LAK": {"oxide_edges_nearest_the_defect_in_the_clean_stack_eV": {"valence": -2.81, "conduction": 1.48}, "those_edges_as_the_layer_of_defects_shifts_them_eV": {"valence": -3.1, "conduction": 1.19}, "peaks_that_it_adds_in_that_gap": [{"eV": -0.98, "state": "filled", "states_on_the_near_atoms": 0.9, "mostly_on": ["Zr184", "Zr206", "Zr177"]}, {"eV": 0.49, "state": "empty", "states_on_the_near_atoms": 0.9, "mostly_on": ["Zr184", "Zr206", "Zr203", "Zr177"]}], "bader_electrons_gained_by_the_electrode": 0.37, "bader_charges": {"Zr206": 2.55, "Zr184": 2.37, "Zr177": 2.62, "Zr203": 2.65}, "their_changes_from_the_clean_stack": {"Zr206": -0.17, "Zr184": -0.36, "Zr177": -0.11, "Zr203": -0.07}, "spin_on_the_near_atoms_muB": 0.88, "shift_of_the_oxide's_bands_eV_by_distance_from_that_interface": {"4 Å": -0.14, "7 Å": -0.25, "12 Å": -0.26, "15 Å": -0.19, "18 Å": -0.1}}, "r²SCAN": {"oxide_edges_nearest_the_defect_in_the_clean_stack_eV": {"valence": -2.71, "conduction": 1.45}, "those_edges_as_the_layer_of_defects_shifts_them_eV": {"valence": -3.0, "conduction": 1.15}, "peaks_that_it_adds_in_that_gap": [{"eV": -0.83, "state": "filled", "states_on_the_near_atoms": 0.9, "mostly_on": ["Zr184", "Zr206", "Zr177"]}, {"eV": 0.5, "state": "empty", "states_on_the_near_atoms": 0.9, "mostly_on": ["Zr184", "Zr206", "Zr203", "Zr177"]}], "bader_electrons_gained_by_the_electrode": 0.36, "bader_charges": {"Zr206": 2.52, "Zr184": 2.35, "Zr177": 2.58, "Zr203": 2.61}, "their_changes_from_the_clean_stack": {"Zr206": -0.17, "Zr184": -0.34, "Zr177": -0.11, "Zr203": -0.07}, "spin_on_the_near_atoms_muB": 0.88, "shift_of_the_oxide's_bands_eV_by_distance_from_that_interface": {"4 Å": -0.14, "7 Å": -0.25, "12 Å": -0.27, "15 Å": -0.19, "18 Å": -0.09}}}, "run_times": ["search of the defect's forms with the learned potential PET-MAD, 5 runs (299 to 301 atoms): 90 to 532 s each on 16 vCPUs (AMD EPYC, Intel Xeon).", "relaxation with r²SCAN, 19 runs (299 to 301 atoms): 106 to 975 s each on 16 vCPUs (AMD EPYC, Intel Xeon).", "single point with r²SCAN, 14 runs (299 to 301 atoms): 220 to 3,976 s each on 32 vCPUs (AMD EPYC, AMD EPYC 9755, Intel Xeon).", "relaxation with r²SCAN, 5 runs (299 atoms): 411 to 2,133 s each on 32 vCPUs (AMD EPYC 9755, Intel Xeon).", "relaxations with a learned potential, and not DFT, 5 runs (299 to 301 atoms): 10 to 16 s each on one shared H100.", "single point with HSE06, 5 runs (299 to 301 atoms): 222 to 459 s each on one H200.", "relaxation with HSE06 (300 atoms): 44 s on one H200.", "single point with HSE06, 4 runs (299 to 300 atoms): 188 to 247 s each on one H100.", "relaxation with HSE06, 6 runs (299 atoms): 39 to 678 s each on one H100.", "single point with LAK, 8 runs (299 to 301 atoms): 577 to 4,039 s each on 32 vCPUs (AMD EPYC, AMD EPYC 9755).", "survey of an interstitial's places with the learned potential PET-MAD, 2 runs (301 atoms): 119 to 309 s each on 16 vCPUs (AMD EPYC).", "single point with PBEsol, 5 runs (299 to 301 atoms): 418 to 937 s each on 32 vCPUs (AMD EPYC)."]}